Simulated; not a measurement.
{"formula": "Sc3RuAl3Ge2", "space_group": "P-62m", "property": "electric field gradients and quadrupole couplings", "method": {"name": "r²SCAN", "program": "dft", "known_error": "In our tests on 74 crystals, 83 quadrupole couplings of various elements lay typically 10% from the measured ones, and within 25% four times in five, though small ones can be far off."}, "notes": ["The gradients are for atoms at rest. Vzz is the tensor's principal value of largest size. A coupling is the size of eQVzz/h, for the isotope's tabulated quadrupole moment Q (Stone, IAEA, INDC(NDS)-0833, 2021)."], "caution": "Some of these results are doubtful; see the notes after them.", "structure": {"cell": {"a": 6.659, "c": 4.081}, "sites": [["Sc", "3f", 0.4187, 0, 0], ["Ru", "1a", 0, 0, 0], ["Al", "3g", 0.7659, 0, 0.5], ["Ge", "2d", "1/3", "2/3", 0.5]], "relaxed_in": "r²SCAN", "starting_structure": "a calculated one from the Alexandria database"}, "values": {"sites": {"Sc": {"Vzz_1e21_V_per_m2": -1.98, "asymmetry": 0.67, "isotope": "45Sc", "quadrupole_coupling_size_MHz": 10.6, "highest_NQR_line_MHz": 2.15}, "Ru": {"Vzz_1e21_V_per_m2": 1.22, "asymmetry": 0.0, "isotope": "101Ru", "quadrupole_coupling_size_MHz": 13.5, "highest_NQR_line_MHz": 4.06}, "Al": {"Vzz_1e21_V_per_m2": -3.17, "asymmetry": 0.52, "Vzz_axis": "along c", "isotope": "27Al", "quadrupole_coupling_size_MHz": 11.3, "highest_NQR_line_MHz": 3.22}, "Ge": {"Vzz_1e21_V_per_m2": -4.46, "asymmetry": 0.0, "isotope": "73Ge", "quadrupole_coupling_size_MHz": 21.1, "highest_NQR_line_MHz": 3.52}}}, "ground_state": {"method": "r²SCAN", "program": "dft", "energy_above_hull_meV_per_atom": 0, "magnetic_order": "none"}, "notes_on_the_results": {"notes": ["By Löwdin's projections, Al's p orbital along the axis of Vzz holds 0.97 electrons, and the two across it 0.68 each on average. These counts move charge from anions to cations, so they compare only between sites with like neighbours, and to about 0.03 electron. In our tests such counts followed large changes of a gradient, but not always those of about 10%.", "At Sc, Ru and Ge, a coarser mesh of k-points may change the gradient by up to a quarter, or by 0.04 × 10²¹ V/m² where it is small."]}, "run_times": {"this_property": ["r²SCAN single point with electric field gradients (9 atoms, 2,940 k-points): 16 s on 16 vCPUs (AMD EPYC).", "r²SCAN single point with electric field gradients (9 atoms, 1,600 k-points): 35 s on 4 vCPUs (AMD EPYC).", "r²SCAN single point (9 atoms, 768 k-points): 22 s on 4 vCPUs (AMD EPYC).", "Together these used 8.1 vCPU-minutes."]}}